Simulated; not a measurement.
{"material": "amorphous SiO₂", "defect": "Zr in place of Si", "method": "These results are calculated by density functional theory, in the hybrid HSE06 unless a key names another functional. The film is modelled by 6 periodic cells, with no surface, which were chosen from 12 for a low energy, a wide gap and few dangling bonds. First the learned potential PET-MAD-S 1.6 quenched them from the melt at about 80 K/ps, with springs to keep hot anions from pairing. r²SCAN then aged each by keeping whichever of over 100 local disturbances lowered it, and r²SCAN+rVV10 relaxed it to zero stress. Plain r²SCAN then relaxed its atoms once more. Each site is a random Si atom of a cell. The film only relaxes about the defect, and isn't melted or annealed with it, so an impurity that was there during growth may be bonded otherwise. Our plane-wave PAW DFT code relaxed each charge at fixed volume and spin, first in r²SCAN (500 eV) from distorted starts and from the neighbouring charges' structures, and then in HSE06 (450 eV) from the best of those, at the k-point (¼, ¼, ¼), with Γ too for the band edges. Spin–orbit coupling and zero-point motion are left out. Charged cells have Kumagai and Oba's correction, and vertical levels that of Gake et al., both in our own code, with the film's dielectric constants from perturbation theory in r²SCAN, at Γ in one to three of its cells.", "known_error": "In our tests, mostly on vacancies, H and main-group guests in oxides and nitrides, a site's thermodynamic level in HSE06 moved by 0.05 eV in VASP at the same structures (root mean square), by 0.2 in a cell four times as large, and by 0.2 with 60% more starts, which moved a mean of six sites by 0.1. Most hardly moved, and a few by 1 eV or more. Those starts moved HSE06's vertical levels by 0.4 eV, and formation energies in both HSE06 and r²SCAN by 0.2, apart from two sites in Si₃N₄. Where we compared them, HSE06's gaps of such cells lay from about 1.5 eV under measured ones (SiO₂ and AlN) to about 1 over (Nb₂O₅), so whether a level near an edge is in a real film's gap isn't settled.", "check_against_measurements": "In HSE06, eleven vertical levels in amorphous oxides were 0.9 eV from measured absorption, photoemission and detrapping energies (root mean square), which misses our bar of 0.6, though an absorption also has the attraction that these leave out. The error in a change was 1.2 eV, against 2.1 for predicting none. HSE06's thermodynamic levels in two silicate glasses failed against redox potentials in melts: under 80% of pairs were in order, and changes were worse than predicting none. A melt compensates each charge and these cells don't, and the errors follow the defect's charge, by about 1 eV for each unit.", "warnings": ["Some of these results are doubtful; see the notes after them."], "definitions": "A level is the Fermi level at which two relaxed charges are equal in energy, whatever barrier lies between them. A vertical level keeps the atoms of its first charge, and has no attraction between electron and hole. Each method's edges are its own highest filled and lowest empty levels of the same cell with nothing added. They can be tail states, and they and the film's own traps can lie on the miscoordinated atoms that a fast quench leaves. U is the level at which a charge gains an electron less that at which it loses one. It is given only at sites where every carrier is on or beside the defect, and the spin on the Zr changes in both steps with no bond between anions made or broken, so its mean needn't be the difference of the mean levels. A carrier counts as spread if under about half of it lies in a sphere of 15 atoms' volume. So small a cell can't hold a shallow, hydrogen-like state. A state with no unpaired electron is spin-restricted. Each method has its own state of each charge, which is the lowest that it found, except that one with a spread carrier has to be 0.7 eV lower to count, and one with a carrier trapped elsewhere 0.5 eV. Charges that weren't tried can be lower, as the film itself can trap further carriers. A bond is any contact within 0.45 Å of the covalent radii's sum that no third atom bridges at over 80°. Formation energies have the Fermi level at the method's own valence edge, and exchange atoms with ω-Zr and Si. They leave out what the glass itself gained, where undoing the defect shows a gain. If the Zr held all the change, its formal valence would be the charge plus 4. An atom's spin or share is that in its Voronoi cell.", "charges_tried": ["+1", "0", "−1"], "site": "2 of 6", "place_angstrom": [9.04, 5.75, 11.09], "bonds_of_the_Si_that_was_there_in_r2scan": "O at 1.60, O at 1.61, O at 1.62, O at 1.62 Å", "the_host_cells_atoms_by_number_of_bonds_in_r2scan": {"O": {"2": 72}, "Si": {"4": 36}}, "structure_before_relaxing_made_from_the_r2scan_host": {"lattice_angstrom": [[11.727, 0.015, -0.007], [0.015, 11.403, 0.171], [-0.007, 0.171, 11.573]], "positions_angstrom": {"O1": [3.82, 2.45, 1.67], "O2": [4.86, 1.62, 11.24], "O3": [5.85, 9.45, 1.54], "O4": [7.17, 10.68, 3.38], "O5": [0.85, 3.22, 7.81], "O6": [8.36, 8.76, 2.03], "O7": [6.43, 3.31, 5.99], "O8": [9.11, 4.17, 11.43], "O9": [11.18, 3.27, 10.03], "O10": [3.22, 9.47, 1.35], "O11": [8.32, 3.77, 4.19], "O12": [1.16, 5.36, 11.24], "O13": [7.91, 1.78, 7.53], "O14": [8.79, 6.46, 0.84], "O15": [11.63, 5.28, 2.88], "O16": [5.78, 6.83, 11.23], "O17": [3.09, 5.37, 9.44], "O18": [7.32, 2.04, 10.7], "O19": [3.64, 5.29, 0.4], "O20": [8.17, 5.28, 6.36], "O21": [9.35, 11.15, 6.89], "O22": [2.46, 0.52, 0.26], "O23": [4.16, 6.84, 4.23], "O24": [1.59, 3.27, 2.78], "O25": [9.71, 1.6, 11.51], "O26": [4.35, 0.02, 2.32], "O27": [10.11, 4.2, 7.78], "O28": [1.82, 3.36, 5.32], "O29": [9.74, 2.1, 5.67], "O30": [3.39, 2.97, 7.4], "O31": [10.5, 1.63, 8.13], "O32": [2.71, 7.66, 7.98], "O33": [7.91, 6.12, 9.99], "O34": [2.26, 5.29, 6.94], "O35": [10.15, 9.5, 11.03], "O36": [11.37, 3.28, 1.02], "O37": [10.45, 6.17, 10.46], "O38": [9.48, 6.71, 3.33], "O39": [6.07, 1.78, 3.05], "O40": [0.41, 8.67, 6.94], "O41": [2.91, 10.07, 10.35], "O42": [8.49, 11.21, 10.05], "O43": [2.39, 10.21, 7.74], "O44": [5.48, 5.63, 2.1], "O45": [10.49, 5.0, 5.21], "O46": [3.56, 0.79, 8.89], "O47": [9.61, 8.83, 5.98], "O48": [8.69, 1.38, 3.32], "O49": [3.83, 4.37, 3.79], "O50": [10.86, 8.05, 1.54], "O51": [5.88, 4.16, 11.47], "O52": [2.65, 8.63, 5.55], "O53": [0.72, 6.24, 8.84], "O54": [0.58, 7.9, 10.9], "O55": [0.8, 9.96, 0.5], "O56": [4.88, 9.89, 8.46], "O57": [7.2, 9.56, 7.13], "O58": [11.51, 7.32, 4.8], "O59": [6.25, 5.4, 4.52], "O60": [7.83, 11.16, 0.94], "O61": [7.63, 8.71, 10.56], "O62": [7.03, 0.81, 5.27], "O63": [10.34, 6.71, 7.13], "O64": [10.8, 2.86, 3.47], "O65": [5.33, 1.24, 7.14], "O66": [3.54, 1.84, 4.09], "O67": [5.32, 2.93, 9.14], "O68": [4.46, 9.29, 3.81], "O69": [5.12, 8.33, 6.26], "O70": [9.31, 9.15, 8.58], "O71": [6.15, 7.63, 8.66], "O72": [2.7, 3.19, 10.94], "Si73": [8.33, 0.85, 11.11], "Si74": [0.28, 6.41, 10.38], "Si75": [0.06, 3.68, 2.53], "Si76": [5.88, 2.74, 10.65], "Si77": [4.47, 9.85, 2.3], "Si78": [10.8, 6.07, 4.03], "Si79": [5.82, 8.86, 7.63], "Si80": [11.47, 8.79, 0.22], "Si81": [9.37, 1.3, 7.03], "Si82": [6.67, 1.8, 6.49], "Si83": [3.46, 10.57, 8.91], "Si84": [10.33, 3.1, 11.4], "Si85": [8.88, 9.63, 10.06], "Si86": [6.84, 7.34, 10.1], "Si87": [11.11, 3.1, 8.43], "Si88": [3.4, 1.83, 0.23], "Si89": [8.82, 9.66, 7.13], "Si90": [2.02, 8.8, 7.04], "Si91": [7.33, 9.98, 1.93], "Si92": [4.92, 5.55, 3.63], "Si93": [2.36, 10.31, 0.25], "Si94": [4.12, 8.26, 4.99], "Si95": [10.93, 7.91, 6.2], "Si96": [4.49, 1.52, 2.82], "Si97": [7.23, 0.81, 3.68], "Si98": [7.3, 4.45, 5.26], "Si99": [9.41, 2.56, 4.17], "Si100": [2.69, 3.24, 3.97], "Si101": [2.24, 6.15, 8.3], "Si102": [2.64, 4.81, 10.9], "Si103": [4.38, 2.0, 8.19], "Si104": [9.36, 7.51, 1.93], "Si105": [5.25, 5.38, 0.51], "Si106": [9.77, 5.28, 6.65], "Si107": [2.07, 3.68, 6.87], "Zr108": [9.04, 5.75, 11.09]}}, "gap_in_hse06_ev": 7.51, "gap_in_r2scan_ev": 6.36, "levels": [{"charges": "+1/0", "above_valence_edge_in_hse06_ev": 0.1, "below_conduction_edge_in_hse06_ev": 7.41, "notes_on_hse06": ["Here the spin changes on the atoms beside the Zr, and hardly on the Zr itself."]}, {"charges": "0/−1", "above_valence_edge_in_hse06_ev": 6.96, "below_conduction_edge_in_hse06_ev": 0.55, "above_valence_edge_in_r2scan_ev": 5.95}], "vertical_levels": [{"from_charge": "+1", "to_charge": "0", "above_valence_edge_in_hse06_ev": 2.12, "below_conduction_edge_in_hse06_ev": 5.39}, {"from_charge": "−1", "to_charge": "0", "above_valence_edge_in_hse06_ev": 4.47, "below_conduction_edge_in_hse06_ev": 3.04}], "states_in_hse06": [{"charge": "+1", "unpaired_electrons": 1, "carriers": "on or beside the defect", "lowest_of_the_charges_tried_at_fermi_levels": "below 0.10 eV", "correction_included_in_hse06_ev": 0.54, "bonds_of_the_added_Zr": "O at 1.91, O at 1.93, O at 1.96, O at 2.14, O at 2.52, O at 2.54 Å", "atoms_with_most_spin": [{"atom": "O37", "spin": 0.74, "from_the_added_atom_angstrom": 2.1, "bonds": "Si at 1.66, Zr at 2.14 Å"}, {"atom": "O14", "spin": 0.19, "from_the_added_atom_angstrom": 1.9, "bonds": "Si at 1.64, Zr at 1.93 Å"}], "other_minima": [{"uncorrected_energy_over_this_in_hse06_ev": 0.11, "unpaired_electrons": 1}], "unpaired_electrons_tried_in_either_method": [1], "starts": {"HSE06": 4, "r²SCAN": 9}, "largest_force_ev_per_angstrom": 0.031, "relaxed_positions_of_atoms_that_moved_over_0.15_angstrom": {"O2": [4.98, 1.63, 11.38], "O4": [7.03, 10.75, 3.37], "O5": [0.81, 2.97, 7.88], "O6": [8.09, 8.66, 2.29], "O8": [9.21, 3.73, 11.83], "O12": [1.28, 5.2, 11.38], "O13": [7.78, 1.7, 7.52], "O14": [8.98, 6.65, 0.94], "O16": [6.2, 6.64, 11.27], "O17": [3.02, 5.51, 9.44], "O18": [7.48, 1.89, 10.77], "O19": [3.86, 5.19, 0.26], "O24": [1.62, 3.34, 3.01], "O25": [9.93, 1.28, 11.53], "O28": [2.0, 3.36, 5.52], "O30": [3.37, 3.23, 7.77], "O31": [10.33, 1.6, 8.15], "O32": [2.56, 7.71, 7.93], "O33": [7.92, 6.08, 9.55], "O34": [1.81, 5.3, 7.16], "O35": [10.21, 9.25, 10.94], "O36": [11.62, 3.0, 1.08], "O37": [10.44, 5.93, 10.83], "O40": [0.38, 8.79, 6.83], "O42": [8.58, 11.08, 10.04], "O50": [10.68, 8.53, 1.84], "O51": [6.26, 4.13, 11.53], "O53": [0.63, 6.5, 9.21], "O54": [0.48, 7.66, 11.61], "O60": [7.95, 10.99, 0.96], "O61": [7.67, 8.62, 10.37], "O62": [6.86, 0.89, 5.23], "O65": [5.17, 1.46, 7.06], "O67": [5.45, 2.88, 9.26], "O70": [9.41, 9.14, 8.46], "O71": [5.93, 7.64, 8.62], "O72": [2.86, 3.16, 10.8], "Si73": [8.48, 0.67, 11.15], "Si74": [0.32, 6.33, 10.76], "Si76": [6.06, 2.62, 10.73], "Si80": [11.4, 8.84, 0.42], "Si84": [10.5, 2.8, 11.54], "Si85": [8.97, 9.52, 9.96], "Si86": [6.89, 7.29, 9.86], "Si100": [2.77, 3.26, 4.13], "Si101": [2.03, 6.28, 8.41], "Si104": [9.33, 7.67, 2.16], "Si105": [5.41, 5.3, 0.54], "Si107": [2.0, 3.69, 7.08], "Zr108": [8.42, 5.4, 11.32]}}, {"charge": "0", "unpaired_electrons": 0, "lowest_of_the_charges_tried_at_fermi_levels": "above 0.10 eV and below 6.96 eV", "formation_energy_in_r2scan_ev": -0.35, "bonds_of_the_added_Zr": "O at 1.91, O at 1.92, O at 1.94, O at 1.97 Å", "unpaired_electrons_tried_in_either_method": [0], "starts": {"HSE06": 2, "r²SCAN": 8}, "largest_force_ev_per_angstrom": 0.009, "relaxed_positions_of_atoms_that_moved_over_0.15_angstrom": {"O1": [3.49, 2.35, 1.69], "O2": [4.92, 1.64, 11.44], "O3": [5.74, 9.76, 1.36], "O4": [6.95, 10.78, 3.42], "O5": [0.8, 2.91, 7.78], "O6": [7.96, 8.67, 2.36], "O7": [6.51, 3.48, 6.06], "O8": [9.29, 3.84, 11.71], "O9": [11.2, 3.05, 10.04], "O10": [3.14, 9.48, 1.19], "O12": [1.28, 5.25, 11.21], "O13": [7.79, 1.7, 7.52], "O14": [8.94, 6.72, 0.97], "O15": [11.44, 5.23, 2.78], "O17": [3.24, 5.6, 9.5], "O18": [7.42, 1.92, 10.91], "O19": [3.76, 5.17, 0.44], "O20": [8.31, 5.37, 6.38], "O21": [9.25, 11.12, 6.72], "O22": [2.43, 0.52, 0.06], "O23": [4.08, 6.74, 4.33], "O24": [1.54, 3.43, 3.09], "O25": [9.91, 1.33, 11.56], "O26": [3.99, -0.05, 2.52], "O28": [2.07, 3.65, 5.57], "O29": [9.58, 2.12, 5.64], "O30": [3.37, 3.28, 7.83], "O31": [10.34, 1.55, 8.08], "O32": [2.87, 7.69, 7.69], "O33": [7.71, 6.07, 9.63], "O34": [1.73, 5.35, 7.44], "O35": [10.15, 9.23, 10.98], "O36": [11.65, 3.03, 1.06], "O37": [10.66, 6.03, 10.29], "O38": [9.45, 6.78, 3.49], "O39": [5.81, 1.78, 2.95], "O41": [2.84, 10.05, 10.19], "O43": [2.42, 10.29, 7.61], "O48": [8.46, 1.5, 3.27], "O49": [3.98, 4.31, 3.77], "O50": [10.56, 8.66, 1.92], "O51": [6.08, 4.14, 11.6], "O52": [2.67, 8.81, 5.36], "O53": [1.09, 7.09, 9.36], "O54": [0.38, 7.62, 11.83], "O55": [0.71, 9.99, 0.36], "O56": [4.89, 10.04, 8.33], "O59": [6.32, 5.55, 4.58], "O60": [8.03, 11.03, 1.07], "O61": [7.61, 8.6, 10.39], "O62": [6.8, 0.97, 5.24], "O63": [10.55, 6.66, 7.15], "O65": [5.16, 1.52, 7.09], "O66": [3.41, 1.88, 4.2], "O67": [5.46, 2.86, 9.32], "O68": [4.53, 9.04, 3.53], "O69": [5.12, 8.46, 6.12], "O71": [5.88, 7.69, 8.6], "O72": [2.86, 3.2, 10.79], "Si73": [8.45, 0.71, 11.23], "Si74": [0.4, 6.5, 10.68], "Si76": [6.0, 2.67, 10.83], "Si77": [4.35, 9.88, 2.19], "Si80": [11.33, 8.84, 0.5], "Si81": [9.24, 1.25, 6.96], "Si82": [6.57, 1.94, 6.49], "Si84": [10.53, 2.84, 11.5], "Si86": [6.72, 7.3, 9.93], "Si87": [11.07, 2.94, 8.44], "Si90": [2.09, 8.89, 6.87], "Si91": [7.19, 10.03, 2.02], "Si93": [2.28, 10.31, 0.09], "Si96": [4.22, 1.48, 2.86], "Si97": [7.0, 0.92, 3.65], "Si98": [7.38, 4.6, 5.3], "Si100": [2.74, 3.36, 4.15], "Si101": [2.27, 6.44, 8.49], "Si103": [4.36, 2.14, 8.34], "Si104": [9.24, 7.72, 2.19], "Si107": [2.0, 3.78, 7.16]}}, {"charge": "−1", "unpaired_electrons": 1, "carriers": "on or beside the defect", "lowest_of_the_charges_tried_at_fermi_levels": "above 6.96 eV", "formation_energy_in_r2scan_ev": 5.6, "correction_included_in_hse06_ev": 0.23, "bonds_of_the_added_Zr": "O at 1.95, O at 1.97, O at 1.99, O at 2.02, O at 2.67 Å", "atoms_with_most_spin": [{"atom": "Si105", "spin": 0.36, "from_the_added_atom_angstrom": 3.1, "bonds": "O at 1.65, O at 1.68, O at 1.68, O at 1.78 Å"}, {"atom": "Zr108", "spin": 0.24}], "unpaired_electrons_tried_in_either_method": [1], "starts": {"HSE06": 2, "r²SCAN": 8}, "largest_force_ev_per_angstrom": 0.024, "relaxed_positions_of_atoms_that_moved_over_0.15_angstrom": {"O1": [3.58, 2.37, 1.63], "O2": [5.0, 1.65, 11.37], "O4": [6.95, 10.85, 3.35], "O5": [0.83, 3.06, 7.91], "O6": [8.16, 8.8, 2.48], "O7": [6.52, 3.46, 6.06], "O8": [9.19, 3.66, 11.98], "O9": [11.08, 3.1, 10.08], "O10": [3.18, 9.48, 1.2], "O12": [1.43, 5.24, 11.44], "O14": [8.85, 6.81, 0.99], "O16": [5.73, 6.91, 11.05], "O17": [3.16, 5.56, 9.5], "O18": [7.5, 1.84, 10.73], "O19": [4.06, 5.02, 0.35], "O20": [8.29, 5.37, 6.36], "O21": [9.35, 11.14, 6.72], "O22": [2.52, 0.5, 0.05], "O23": [4.05, 6.76, 4.35], "O24": [1.59, 3.38, 3.04], "O25": [9.96, 1.26, 11.56], "O26": [4.2, -0.01, 2.37], "O28": [2.0, 3.42, 5.55], "O30": [3.41, 3.21, 7.74], "O33": [7.81, 6.11, 9.69], "O34": [1.94, 5.35, 7.22], "O35": [10.23, 9.18, 10.89], "O36": [11.67, 3.01, 1.06], "O37": [10.55, 5.76, 10.88], "O38": [9.54, 6.79, 3.48], "O39": [5.9, 1.88, 2.93], "O41": [2.91, 10.03, 10.2], "O42": [8.66, 11.07, 10.04], "O44": [5.46, 5.8, 2.16], "O48": [8.54, 1.52, 3.23], "O49": [3.97, 4.31, 3.85], "O50": [10.7, 8.58, 1.83], "O51": [6.31, 4.11, 11.39], "O53": [0.73, 6.5, 9.26], "O54": [0.54, 7.64, 11.61], "O55": [0.76, 9.99, 0.32], "O56": [4.91, 10.01, 8.32], "O60": [7.98, 10.98, 0.95], "O61": [7.63, 8.67, 10.34], "O62": [6.9, 0.98, 5.19], "O63": [10.5, 6.7, 7.13], "O65": [5.2, 1.44, 7.02], "O67": [5.52, 2.8, 9.19], "O68": [4.38, 9.14, 3.62], "O69": [5.11, 8.47, 6.12], "O70": [9.39, 9.14, 8.44], "O71": [6.05, 7.68, 8.48], "O72": [2.89, 3.17, 10.74], "Si73": [8.51, 0.66, 11.14], "Si74": [0.32, 6.25, 10.82], "Si76": [6.1, 2.64, 10.7], "Si79": [5.82, 8.93, 7.49], "Si80": [11.42, 8.79, 0.39], "Si84": [10.48, 2.81, 11.57], "Si85": [8.97, 9.49, 9.96], "Si86": [6.78, 7.33, 9.89], "Si93": [2.34, 10.3, 0.08], "Si96": [4.32, 1.51, 2.78], "Si97": [7.07, 0.98, 3.6], "Si98": [7.36, 4.59, 5.28], "Si100": [2.76, 3.29, 4.14], "Si101": [2.13, 6.31, 8.5], "Si102": [2.9, 4.8, 10.92], "Si104": [9.32, 7.74, 2.18], "Si105": [5.65, 5.43, 0.53], "Si107": [2.04, 3.74, 7.11], "Zr108": [8.62, 5.45, 11.38]}}], "notes_on_the_results": {"warnings": ["HSE06 often shares a hole between two O in silica, as at five of our six sites of Al there, where spin resonance finds it on one."]}}